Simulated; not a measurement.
{"formula": "Ti3AlC4", "space_group": "Pm-3m", "property": "core-level shift in X-ray photoemission", "of": {"line": "C 1s", "reference": "graphite, in space group 194"}, "method": {"name": "r²SCAN without spin–orbit coupling, with a core electron lifted to the Fermi level on one atom in a supercell of 64 atoms, and the valence electrons relaxed (ΔSCF). Our own script subtracts the reference crystal's result", "program": "VASP 6.6.1", "known_error": "In our tests on 43 lines of metals it missed the measured shifts by 0.3 eV on average, and Pd's and Pt's in intermetallics were about 0.6 too high."}, "notes": ["The sites of C are numbered as the structure lists them, and a value without a site is the mean over its atoms.", "A positive shift is a higher binding energy than the reference's. The initial-state part is from the level's depth in the ground state, and the screening part is positive where the hole is screened less well than in the reference. Satellites, vibrations and surfaces are left out.", "The level's depth is from the crystal's own cell, and the screening part from two runs of the supercell with the same settings, with the hole and without. There the hole's atom is a species of its own, and the others may have softer PAW files.", "The reference was calculated at its measured structure."], "values": {"binding_energy_from_the_fermi_level_eV": 280.72, "binding_energy_shift_eV": -3.68, "initial_state_part_eV": -2.14, "screening_part_eV": -1.54, "binding_energy_from_the_fermi_level_by_site_eV": {"C1": 281.09, "C2": 280.6}, "binding_energy_shift_by_site_eV": {"C1": -3.31, "C2": -3.8}, "initial_state_part_by_site_eV": {"C1": -1.95, "C2": -2.2}, "screening_part_by_site_eV": {"C1": -1.36, "C2": -1.6}, "counted_from": "the Fermi level", "reference_counted_from": "the Fermi level"}, "structure": {"cell": {"a": 4.314}, "sites": [["Ti", "3c", 0, 0.5, 0.5], ["Al", "1a", 0, 0, 0], ["C", "1b", 0.5, 0.5, 0.5], ["C", "3d", 0.5, 0, 0]], "relaxed_in": "r²SCAN", "starting_structure": "an ordered model of a disordered alloy, made by putting other elements into a structure from the Materials Project or the Crystallography Open Database and relaxing it with the learned potential PET-OMat"}, "ground_state": {"method": "r²SCAN", "program": "our DFT code", "energy_above_hull_meV_per_atom": 233, "magnetic_order": "none"}, "run_times": {"this_property": ["VASP, r²SCAN ground state with its core levels, 2 runs: 23 s (4 atoms, 7,290 k-points) and 42 s (8 atoms, 1,024 k-points) on 16 vCPUs (AMD EPYC).", "VASP, r²SCAN ΔSCF core-level binding energy from a ground state and a core-hole run, 3 runs: from 6.3 min (96 atoms, 48 k-points) to 6.8 min (64 atoms, 54 k-points) on 16 vCPUs (AMD EPYC), summing to 20 min.", "Together these used 5.6 vCPU-hours.", "Its runs, timed or not, include those on its reference."]}}